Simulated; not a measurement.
{"formula": "LaMnSb2", "space_group": "P4/nmm", "property": "magnetic moments under pressure", "method": {"name": "r²SCAN+rVV10, from cells of slightly less and more volume with the shape and atoms relaxed, at 0 K", "program": "dft", "known_error": "In our tests of r²SCAN on three strongly magnetic metals, the net moment's fall with pressure was within 12% of the measured one in two of them, but three times too small in YFe₂, and in 29 crystals whose d ln m/d ln V was 1 or more, another meta-GGA found no magnetic order in half, and typically differed by a factor of two in the rest."}, "notes": ["The values leave out spin–orbit coupling.", "The remaining notes are on the crystal's structure and ground state.", "r²SCAN+rVV10 can give a metal moments that are too large, or that the real one lacks, and can choose the wrong order."], "caution": "The crystal's structure or ground state is in some doubt; see the notes after the results.", "structure": {"origin_choice": 2, "cell": {"a": 4.352, "c": 11.139}, "sites": [["La", "2c", 0.25, 0.25, 0.2713], ["Mn", "2a", 0.75, 0.25, 0], ["Sb", "2b", 0.75, 0.25, 0.5], ["Sb", "2c", 0.25, 0.25, 0.8393]], "relaxed_in": "r²SCAN+rVV10", "starting_structure": "a calculated one from the Open Quantum Materials Database"}, "values": {"log_moment_slope_with_log_volume": 0.24, "hydrostatic_bulk_modulus_GPa": 65.7}, "ground_state": {"method": "r²SCAN+rVV10", "program": "dft", "energy_above_hull_meV_per_atom": 16, "magnetic_order": "antiferromagnetic", "kind_of_order_is_decided_in_this_method": false}, "notes_on_the_results": {"notes": ["With 2% less and more volume (steps of 0.02 in ln V), and the shape and atoms relaxed, in the same magnetic order, the pressure changes by +1.37 and −1.25 GPa, which is a bulk modulus of 65.7 GPa. Each 1% of volume changes a by 0.30% and c by 0.39%.", "The integral of the spin density's size, which is 1.16 μB per atom, changes by −0.48% when squeezed and by +0.47% when stretched, so d ln m/d ln V is 0.24.", "The remaining notes are on the crystal's structure and ground state.", "The magnetic order is undecided, since the lowest states are too close to rank with confidence."]}, "run_times": {"this_property": ["r²SCAN+rVV10 relaxation in a fixed cell, 5 runs (16 atoms, 256 k-points, spin-polarised): from 43 s (2 steps) to 62 s (3 steps) on 16 vCPUs (AMD EPYC), summing to 4.3 min."]}}